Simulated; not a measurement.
{"material": "amorphous Sr₀.₇Hf₀.₃O₁.₃ on InGaSb₂", "family": "amorphous insulators on silicon, germanium and other cubic channels", "design": {"channel": "InGaSb2", "host": "Sr", "guest": "Hf", "share": 0.3, "nitrogen": 0}, "what": "one cell of amorphous Sr₀.₇Hf₀.₃O₁.₃", "formula": "Hf13Sr30O56", "method": "Quenched from the melt with the learned potential PET-MAD, which also gave the vibrations, and relaxed with its cell in r²SCAN (our DFT code). The gap with vibrations is from one snapshot, so its difference from the gap at rest is noisy. A gap is at Γ. It passes over one filled level for every 20 anions, and up to as many empty ones that are spread over fewer than ten atoms. Our DFT code is version 0.2.0, and VASP is version 6.6.1, in our patched build r10. PET-MAD gives forces in two ways, as the gradient of its energy and by a quicker direct prediction, which needn't agree with it. This cell was quenched with the gradient, and the glasses in the method's own check against measurements with the direct forces. The optical permittivity is from r²SCAN in VASP.", "check_against_measurements": {"summary": "This method failed its check, against internal photoemission from one group on 12 channels and photoemission from seven groups on silicon. Between channels, a change in the insulator's conduction edge over the channel's valence edge was 0.68 eV off (root mean square), where 0.5 was allowed and predicting no change gives 0.70. A change of insulator was 0.69 eV off for electrons, against 0.64, and 0.87 for holes, against 0.92. Without silica, both were about twice as far off as predicting no change. Against internal photoemission, the conduction edges of insulators other than silica lay 0.5 eV too low on silicon, on average, and 0.5 eV too high on germanium. Barriers for holes were 0.7 eV too high on average, and Al₂O₃'s and HfO₂'s on silicon 0.9 to 2.3 eV too high. Nine of the alloy channels weren't compared, SiGe among them. The channel's gap, which the barrier for electrons subtracts, is unchecked, as are the density, the permittivity and the bonds.", "properties": {}}, "caveats": ["By our own rule, a cell is partly crystallised if its cations' strongest Bragg peak is over half a perfect crystal's. Glassy ones have 0.15 to 0.4 of it, and some lie between.", "The hybrid's gaps of these glasses can miss those of real films by about 2 eV either way. Silica's is 9.9 eV against a measured 8.9 (Afanas'ev and Stesmans, 2000)."], "quench_ps": 13.8, "partly_crystallised": false, "density_g_cm3": 5.588, "optical_permittivity_zz": 3.356, "gap_ev": {"r2scan": 3.396, "hse06": 4.319, "dielectric_dependent_pbe0": 5.464, "dielectric_dependent_pbe0_with_vibrations": 5.051}, "cations": {"Hf": {"anions_around": 5.462, "median_bond_angstrom": 2.056}, "Sr": {"anions_around": 5.7, "median_bond_angstrom": 2.549}}, "largest_force_left_ev_angstrom": 0.034, "structure_from_learned_potential": {"lattice_angstrom": [[12.083, 0.0, 0.0], [0.0, 12.083, 0.0], [0.0, 0.0, 12.083]], "sites_fractional": [["Sr", 0.7794, 0.9646, 0.5485], ["Sr", 0.2169, 0.3462, 0.6702], ["O", 0.5852, 0.0374, 0.4869], ["Hf", 0.2631, 0.1214, 0.0041], ["Hf", 0.606, 0.9419, 0.3331], ["O", 0.0455, 0.7003, 0.6239], ["Sr", 0.7177, 0.2051, 0.9155], ["Hf", 0.9081, 0.6754, 0.985], ["O", 0.5877, 0.8178, 0.4452], ["O", 0.881, 0.9803, 0.7308], ["Sr", 0.7702, 0.9745, 0.1128], ["O", 0.0752, 0.7, 0.3768], ["Sr", 0.0011, 0.1326, 0.7751], ["Hf", 0.3355, 0.9549, 0.2736], ["O", 0.9643, 0.9031, 0.5043], ["O", 0.8708, 0.5446, 0.6086], ["O", 0.8019, 0.5893, 0.0727], ["Sr", 0.0403, 0.3985, 0.9405], ["O", 0.2159, 0.438, 0.8501], ["O", 0.841, 0.6827, 0.3928], ["Hf", 0.4623, 0.7362, 0.7797], ["Sr", 0.2829, 0.3202, 0.2286], ["Sr", 0.9187, 0.3551, 0.5372], ["O", 0.2718, 0.9984, 0.1097], ["O", 0.5323, 0.3268, 0.5099], ["O", 0.4136, 0.041, 0.6492], ["O", 0.9935, 0.9973, 0.1487], ["O", 0.3736, 0.8105, 0.2053], ["Sr", 0.184, 0.6227, 0.78], ["O", 0.1662, 0.9195, 0.3031], ["Sr", 0.4197, 0.1845, 0.4309], ["O", 0.912, 0.2456, 0.8996], ["Hf", 0.9684, 0.6375, 0.4859], ["O", 0.288, 0.3679, 0.4438], ["Hf", 0.5906, 0.4132, 0.3739], ["Sr", 0.9618, 0.8606, 0.3147], ["Sr", 0.7408, 0.4, 0.1351], ["Sr", 0.058, 0.8928, 0.9927], ["O", 0.7871, 0.6611, 0.8464], ["Sr", 0.67, 0.2117, 0.5718], ["O", 0.8558, 0.8288, 0.0069], ["O", 0.32, 0.7634, 0.8568], ["Sr", 0.6367, 0.5709, 0.9297], ["Sr", 0.7284, 0.868, 0.8381], ["Hf", 0.464, 0.1381, 0.77], ["Sr", 0.487, 0.8952, 0.0394], ["O", 0.6078, 0.3706, 0.9803], ["O", 0.031, 0.4898, 0.4394], ["O", 0.8513, 0.1547, 0.524], ["O", 0.3979, 0.2821, 0.744], ["O", 0.4862, 0.5753, 0.7719], ["O", 0.5568, 0.5509, 0.4698], ["O", 0.9881, 0.5686, 0.8642], ["O", 0.0366, 0.6932, 0.0919], ["O", 0.3593, 0.2532, 0.0411], ["O", 0.9433, 0.3874, 0.1194], ["Sr", 0.7289, 0.681, 0.2291], ["Hf", 0.9861, 0.8688, 0.6711], ["O", 0.583, 0.8302, 0.6806], ["O", 0.6407, 0.0166, 0.9768], ["Sr", 0.4776, 0.6793, 0.3303], ["O", 0.0013, 0.7811, 0.8224], ["O", 0.7506, 0.1885, 0.1349], ["O", 0.4954, 0.3087, 0.2807], ["Sr", 0.4021, 0.3973, 0.9088], ["Sr", 0.0522, 0.0941, 0.5093], ["Sr", 0.9479, 0.1996, 0.0844], ["O", 0.7648, 0.9791, 0.3285], ["O", 0.5594, 0.7616, 0.9091], ["Sr", 0.4339, 0.4729, 0.5995], ["O", 0.6225, 0.8425, 0.2014], ["O", 0.3805, 0.9158, 0.4296], ["O", 0.0207, 0.1551, 0.3229], ["O", 0.2703, 0.1192, 0.3084], ["O", 0.2293, 0.5337, 0.5977], ["O", 0.1899, 0.4964, 0.2555], ["O", 0.3709, 0.8056, 0.6383], ["Hf", 0.4844, 0.9079, 0.5653], ["Sr", 0.6885, 0.6747, 0.5527], ["O", 0.7427, 0.3525, 0.3864], ["O", 0.6105, 0.529, 0.247], ["Sr", 0.8217, 0.1755, 0.3273], ["O", 0.148, 0.0607, 0.9002], ["Sr", 0.5408, 0.1957, 0.1225], ["O", 0.0577, 0.2524, 0.631], ["Sr", 0.2147, 0.7987, 0.4991], ["Hf", 0.9073, 0.6447, 0.7369], ["Sr", 0.2706, 0.9407, 0.7746], ["Hf", 0.1231, 0.0743, 0.2296], ["O", 0.3019, 0.6424, 0.3976], ["O", 0.3901, 0.0614, 0.8985], ["O", 0.1236, 0.9576, 0.6539], ["O", 0.8351, 0.7725, 0.6499], ["Hf", 0.2081, 0.5095, 0.4292], ["O", 0.1489, 0.1923, 0.1108], ["O", 0.6208, 0.1574, 0.7509], ["Sr", 0.2073, 0.6995, 0.2166], ["Sr", 0.9979, 0.5269, 0.2309], ["O", 0.4902, 0.0334, 0.2497]]}, "structure_after_r2scan": {"lattice_angstrom": [[12.179, 0.1, 0.273], [0.1, 11.911, 0.059], [0.273, 0.059, 11.979]], "sites_fractional": [["Sr", 0.7567, 0.0388, 0.5828], ["Sr", 0.249, 0.3403, 0.6517], ["O", 0.5655, 0.0307, 0.4912], ["Hf", 0.2669, 0.1199, 0.0074], ["Hf", 0.6075, 0.9469, 0.3426], ["O", 0.0281, 0.7048, 0.6211], ["Sr", 0.7368, 0.1789, 0.8929], ["Hf", 0.9108, 0.6718, 0.9906], ["O", 0.5771, 0.8144, 0.4463], ["O", 0.8742, 0.9943, 0.7583], ["Sr", 0.7661, 0.9713, 0.1196], ["O", 0.0832, 0.6899, 0.3841], ["Sr", 0.0249, 0.1238, 0.7729], ["Hf", 0.3302, 0.961, 0.2881], ["O", 0.9431, 0.9473, 0.525], ["O", 0.8668, 0.5408, 0.6161], ["O", 0.8192, 0.5842, 0.0979], ["Sr", 0.0586, 0.3904, 0.9337], ["O", 0.2301, 0.4297, 0.832], ["O", 0.8476, 0.6947, 0.4063], ["Hf", 0.4615, 0.7223, 0.7844], ["Sr", 0.2868, 0.3178, 0.2206], ["Sr", 0.9449, 0.3444, 0.5697], ["O", 0.2732, 0.0054, 0.1236], ["O", 0.5309, 0.3599, 0.4872], ["O", 0.4016, 0.0229, 0.663], ["O", 0.9974, 0.9948, 0.1554], ["O", 0.363, 0.8181, 0.2064], ["Sr", 0.1786, 0.6176, 0.777], ["O", 0.1591, 0.9251, 0.3205], ["Sr", 0.4352, 0.1954, 0.4246], ["O", 0.9232, 0.2505, 0.8827], ["Hf", 0.968, 0.6255, 0.4884], ["O", 0.2852, 0.3649, 0.4352], ["Hf", 0.5861, 0.427, 0.3325], ["Sr", 0.9473, 0.8805, 0.3422], ["Sr", 0.7648, 0.384, 0.1016], ["Sr", 0.051, 0.8855, 0.9948], ["O", 0.7832, 0.6492, 0.8688], ["Sr", 0.6373, 0.317, 0.636], ["O", 0.8555, 0.8263, 0.0167], ["O", 0.3142, 0.7469, 0.8594], ["Sr", 0.6303, 0.5727, 0.9797], ["Sr", 0.7202, 0.8573, 0.8474], ["Hf", 0.4763, 0.1119, 0.7719], ["Sr", 0.4825, 0.8955, 0.0467], ["O", 0.6179, 0.3515, 0.9546], ["O", 0.026, 0.4753, 0.4344], ["O", 0.7926, 0.2305, 0.5408], ["O", 0.4287, 0.2627, 0.7351], ["O", 0.4911, 0.5632, 0.7519], ["O", 0.5881, 0.574, 0.4255], ["O", 0.9891, 0.5595, 0.8629], ["O", 0.0447, 0.689, 0.0828], ["O", 0.3644, 0.2508, 0.0302], ["O", 0.9594, 0.3704, 0.1109], ["Sr", 0.7255, 0.6607, 0.2569], ["Hf", 0.9647, 0.8766, 0.6753], ["O", 0.5708, 0.8301, 0.692], ["O", 0.6352, 0.0162, 0.9783], ["Sr", 0.4774, 0.694, 0.3036], ["O", 0.9878, 0.7751, 0.8283], ["O", 0.7638, 0.1796, 0.121], ["O", 0.4943, 0.3066, 0.2628], ["Sr", 0.4164, 0.3944, 0.8887], ["Sr", 0.1184, 0.0731, 0.5006], ["Sr", 0.9571, 0.1829, 0.0652], ["O", 0.7603, 0.9966, 0.3352], ["O", 0.5481, 0.7472, 0.9204], ["Sr", 0.4252, 0.5391, 0.5526], ["O", 0.6272, 0.8371, 0.2126], ["O", 0.3594, 0.9106, 0.4447], ["O", 0.0138, 0.1435, 0.3418], ["O", 0.2615, 0.1226, 0.3248], ["O", 0.2132, 0.5386, 0.5862], ["O", 0.1887, 0.4973, 0.2456], ["O", 0.3758, 0.7673, 0.6337], ["Hf", 0.475, 0.8961, 0.5664], ["Sr", 0.6912, 0.6882, 0.556], ["O", 0.74, 0.3884, 0.3049], ["O", 0.5791, 0.5384, 0.1947], ["Sr", 0.8185, 0.1994, 0.3349], ["O", 0.1503, 0.0589, 0.9105], ["Sr", 0.5497, 0.1953, 0.1026], ["O", 0.0957, 0.2303, 0.6227], ["Sr", 0.2138, 0.774, 0.5112], ["Hf", 0.8996, 0.642, 0.7464], ["Sr", 0.2646, 0.9278, 0.785], ["Hf", 0.1183, 0.0751, 0.235], ["O", 0.3157, 0.6254, 0.3946], ["O", 0.3917, 0.0432, 0.9046], ["O", 0.119, 0.9391, 0.6643], ["O", 0.8212, 0.7777, 0.6733], ["Hf", 0.2014, 0.5042, 0.4163], ["O", 0.1509, 0.196, 0.1152], ["O", 0.632, 0.1294, 0.7312], ["Sr", 0.2001, 0.7039, 0.2127], ["Sr", 0.9928, 0.5138, 0.2246], ["O", 0.4872, 0.0325, 0.2599]]}, "run_times": ["r²SCAN and HSE06 on the channel's crystal in our DFT code (8 atoms): 296 s on 16 vCPUs (Intel Xeon).", "melt and quench of the insulator on the channel with PET-MAD, 10 runs (261 atoms): 684 to 2,355 s each on 16 vCPUs (AMD EPYC, Intel Xeon).", "r²SCAN relaxation of the stack in our DFT code, 10 runs (261 atoms): 625 to 1,396 s each on 16 vCPUs (AMD EPYC, Intel Xeon).", "melt, quench and vibrations of the glass with PET-MAD, on its energy's gradient, 6 runs (99 atoms): 1,680 to 2,573 s each on 4 vCPUs (Intel Xeon).", "r²SCAN relaxation of the glass in our DFT code, 6 runs (99 atoms): 107 to 550 s each on 16 vCPUs (AMD EPYC).", "levels of the glass in our DFT code, once with HSE06 and twice with dielectric-dependent PBE0, 6 runs (99 atoms): 433 to 685 s each on 16 vCPUs (AMD EPYC, Intel Xeon)."]}